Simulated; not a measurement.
{"material": "ZrNi2", "space_group": "Fd-3m (227)", "method": "Plane-wave PAW DFT in our DFT code, on a perfect, fully ordered crystal, which may really be disordered, or stable only at another pressure or temperature. The main method, r²SCAN, relaxed it at 0 K within its space group, and searched its primitive cell for a lower electronic or magnetic state. Its Fermi surface is in r²SCAN, PBEsol, LAK (the meta-GGA of Lebeda, Aschebrock and Kümmel), HSE06 and r²SCAN with spin–orbit coupling, all from that structure and any moments, with no further search. Spin–orbit coupling is left out unless it's named. The interpolated bands were cut into sheets at a row of energies, for a thermal mean at 295 K, and Chambers's formula was summed over the electrons' semiclassical orbits on them, without magnetic breakdown. Except in any section on phonons, the scattering isn't calculated. Every state is assumed to have either the same mean free path λ or the same relaxation time, whose size then cancels from the weak-field Hall coefficient. In r²SCAN, PBEsol, LAK, HSE06 and r²SCAN with spin–orbit coupling the sheets are the program's coarser ones, since the run with the usual ones failed. The Hall tensors for assumed scattering in r²SCAN, PBEsol, LAK, HSE06 and r²SCAN with spin–orbit coupling, at 295 K, and any bands' parts of them, come instead from further runs, in which our own code summed the weak-field limit of Chambers's formula over the sheets' triangles, with no orbits. Those sheets were cut at the usual accuracy, though in PBEsol without the program's optional refinement.", "definitions": "The Hall tensor R is that of E = (R B) × J, and is negative for electrons. Its mean is a third of its trace. The Hall density is 1/|eR|, from that mean, and counts the carriers only for a single round pocket. ρλ is the resistivity times an equal path, and its mean is that of the mean conductivity. The Hall mobility is the size of the mean R over the mean resistivity, so in an anisotropic metal it mixes directions. It's left out where the anisotropy is extreme, or puts it above the mobility for every choice of axes. The ballistic conductance is per area of the named plane. x lies along a, y in the plane of a and b, and z at right angles to both.", "tests": "Our tests, as shares of a Hall tensor's largest component (or of 0.5e-10 m³/C, if that is more), for assumed scattering: in the main method, finer meshes and sheets moved about 4,000 metals' tensors at 0 K by a median 0.3%, about one in 100 by over 10%, and the worst by 56%. Our own sum over the triangles stands in for the orbits where the usual sheets failed, where ρλ differs over tenfold between directions, or where the tensors at 0 and 295 K lie very far apart. In PBEsol, VASP with BoltzTraP2 repeated 131 cells of up to 8 atoms within a median 2.5% for equal paths and 5% for equal times, though a tenth were over about 20% off, and the worst 73%. The finer settings moved the mean transverse magnetoresistance at 100 T nm by a median 0.3% of itself and up to 20%, where it's over 0.001%. HSE06's k-mesh is twice as coarse as the others', and neither it nor the phonons' meshes were tested.", "lab_check": "Our Hall coefficients missed their lab check, which was fixed beforehand for equal paths. In 15 nonmagnetic compounds at room temperature, two of them silicides and none an aluminide, the main method's differed from the measured ones by a median 59%, with one sign wrong, and 5 of 14 elements' signs were wrong too. For equal times the compounds' differed by 57%, with no sign wrong. With the phonons' own scattering they differed by 39%, with no sign wrong, in the 14 that gave a value. Most of the measurements are of films or were read off figures, and three doubtful ones were left out. Other studies of three of our worst misses, which we looked for only afterwards, differ from those used by up to tenfold and lie nearer to ours, so these figures may overstate our errors up to twofold.", "series": ["The Ni–Zr system: Hall coefficients", "Crystals in Fd-3m with 4 Ni and 2 X in the primitive cell: Hall coefficients", "Crystals in Fd-3m with 2 Zr and 4 X in the primitive cell: Hall coefficients"], "doubts": ["Some of these results are doubtful; see the notes after them."], "with_the_phonons'_scattering": {"method": "The linearised Boltzmann equation was solved at 295 K, at each functional's own 0 K lattice and without spin–orbit coupling, with harmonic phonons and their couplings from density-functional perturbation theory. It leaves out thermal expansion, anharmonicity, defects and all other scattering. The mean free path is ρλ over the resistivity, averaged over three axes.", "no_result": {"r²SCAN": "Its harmonic phonons have imaginary modes, of up to 7.2i meV, beside which the scattering has no converged value."}}, "Hall_coefficient_at_295_K_for_assumed_scattering_1e-10_m3_C": {"r²SCAN": {"equal_mean_free_paths": -0.247, "equal_relaxation_times": 2.28}, "PBEsol": {"equal_mean_free_paths": -0.709, "equal_relaxation_times": 1.61}, "LAK": {"equal_mean_free_paths": 0.829, "equal_relaxation_times": 3.71}, "HSE06": {"equal_mean_free_paths": 0.916, "equal_relaxation_times": 2.99}, "r²SCAN with spin–orbit coupling": {"equal_mean_free_paths": -0.238, "equal_relaxation_times": 2.25}}, "its_mean_for_equal_paths": {"sign": "The methods disagree on its sign.", "range_across_methods_1e-10_m3_C": 1.62, "as_percent_of_their_mean_size": 280.0, "equal_times_give_the_opposite_sign_in": ["r²SCAN", "PBEsol", "r²SCAN with spin–orbit coupling"]}, "from_that_mean": {"LAK": {"sign": "as of holes", "Hall_density_1e22_per_cm3": 7.53, "Hall_density_per_atom": 1.04, "Hall_mobility_for_each_nm_of_path_cm2_V_s": 0.678}, "HSE06": {"sign": "as of holes", "Hall_density_1e22_per_cm3": 6.81, "Hall_density_per_atom": 0.938, "Hall_mobility_for_each_nm_of_path_cm2_V_s": 0.688}}, "by_band_in_r²SCAN_for_equal_paths": {"about": "The bands near the Fermi level, upwards in energy, but for those with next to no part. Two that a screw axis sticks together on a face of the zone count as one.", "bands": [{"percent_of_the_conductivity": 0.1, "part_of_the_mean_Hall_coefficient_1e-10_m3_C": 0.03}, {"percent_of_the_conductivity": 54.1, "part_of_the_mean_Hall_coefficient_1e-10_m3_C": 1.66}, {"percent_of_the_conductivity": 32.2, "part_of_the_mean_Hall_coefficient_1e-10_m3_C": -1.35}, {"percent_of_the_conductivity": 6.5, "part_of_the_mean_Hall_coefficient_1e-10_m3_C": -0.402}, {"percent_of_the_conductivity": 7.2, "part_of_the_mean_Hall_coefficient_1e-10_m3_C": -0.181}]}, "magnetoresistance": {"about": "The rise of the resistivity in a field, in % and to no finer than 0.001, for equal paths. It depends only on the field times the path. A mean is over fields and currents along x, y and z. These values have no lab check.", "transverse_mean": {"r²SCAN": {"100 T nm": 1.3, "1000 T nm": 43.0}, "PBEsol": {"100 T nm": 1.4, "1000 T nm": 44.0}, "LAK": {"100 T nm": 1.5, "1000 T nm": 48.0}, "HSE06": {"100 T nm": 1.7, "1000 T nm": 47.0}, "r²SCAN with spin–orbit coupling": {"100 T nm": 1.2, "1000 T nm": 43.0}}, "longitudinal_mean": {"r²SCAN": {"100 T nm": 0.69, "1000 T nm": 17.0}, "PBEsol": {"100 T nm": 0.74, "1000 T nm": 16.0}, "LAK": {"100 T nm": 1.0, "1000 T nm": 19.0}, "HSE06": {"100 T nm": 0.91, "1000 T nm": 13.0}, "r²SCAN with spin–orbit coupling": {"100 T nm": 0.61, "1000 T nm": 17.0}}}, "Fermi_surface": {"r²SCAN": {"rho_lambda_1e-16_ohm_m2": 10.7, "mean_speed_1e5_m_s": 2.69, "ballistic_conductance_1e15_S_m2": {"(001)": 0.67, "(110)": 0.704, "(111)": 0.716}}, "PBEsol": {"rho_lambda_1e-16_ohm_m2": 9.74, "mean_speed_1e5_m_s": 2.65, "ballistic_conductance_1e15_S_m2": {"(001)": 0.747, "(110)": 0.774, "(111)": 0.786}}, "LAK": {"rho_lambda_1e-16_ohm_m2": 12.2, "mean_speed_1e5_m_s": 2.57, "ballistic_conductance_1e15_S_m2": {"(001)": 0.581, "(110)": 0.618, "(111)": 0.632}}, "HSE06": {"rho_lambda_1e-16_ohm_m2": 13.3, "mean_speed_1e5_m_s": 3.55, "ballistic_conductance_1e15_S_m2": {"(001)": 0.536, "(110)": 0.565, "(111)": 0.583}}, "r²SCAN with spin–orbit coupling": {"rho_lambda_1e-16_ohm_m2": 10.9, "mean_speed_1e5_m_s": 2.64, "ballistic_conductance_1e15_S_m2": {"(001)": 0.66, "(110)": 0.692, "(111)": 0.705}}}, "at_0_K": {"Hall_coefficient_1e-10_m3_C": {"r²SCAN": {"equal_mean_free_paths": -0.538, "equal_relaxation_times": 2.01}}, "largest_change_of_a_component_with_finer_meshes_and_sheets_in_r²SCAN": {"equal_mean_free_paths": {"1e-10_m3_C": 0.003, "percent_of_the_largest_component": 0.5}, "equal_relaxation_times": {"1e-10_m3_C": 0.0, "percent_of_the_largest_component": 0.0}}}, "second_code": {"method": "VASP 6.6.1's PBEsol bands on the same structure, interpolated by BoltzTraP2 and summed at 295 K by our own code. That interpolation converges slowly where bands cross, so its values on a coarser mesh are given too.", "Hall_coefficient_1e-10_m3_C_from_1834_distinct_k_points": {"equal_mean_free_paths": -0.702, "equal_relaxation_times": 1.74}, "Hall_coefficient_1e-10_m3_C_from_891_distinct_k_points": {"equal_mean_free_paths": -0.703, "equal_relaxation_times": 1.57}, "largest_difference_from_dft's_PBEsol_as_percent_of_its_largest_component": {"equal_mean_free_paths": 1.0, "equal_relaxation_times": 8.2}}, "copper_calculated_likewise": {"Hall_coefficient_at_295_K_1e-10_m3_C": {"with_the_phonons'_scattering": {"r²SCAN": -0.399, "PBEsol": -0.389, "RPBE": -0.477}, "equal_mean_free_paths": {"r²SCAN": -0.357, "PBEsol": -0.358, "LAK": -0.35, "HSE06": -0.375}, "equal_relaxation_times": {"r²SCAN": -0.452, "PBEsol": -0.453, "LAK": -0.444, "HSE06": -0.472}}, "transverse_magnetoresistance_at_100_T_nm_percent": {"r²SCAN": 0.027, "PBEsol": 0.027, "LAK": 0.027, "HSE06": 0.028}}, "structure_in_r²SCAN": {"conventional_cell": {"lengths_A": [6.9133, 6.9133, 6.9133], "angles_deg": [90.0, 90.0, 90.0]}, "primitive_vectors_A": [[0.0, 3.4566, 3.4566], [3.4566, 0.0, 3.4566], [3.4566, 3.4566, 0.0]], "fractional_sites": [["Zr", 0.75, 0.75, 0.75], ["Zr", 0.5, 0.5, 0.5], ["Ni", 0.125, 0.125, 0.125], ["Ni", 0.125, 0.125, 0.625], ["Ni", 0.125, 0.625, 0.125], ["Ni", 0.625, 0.125, 0.125]]}, "notes_on_the_results": {"doubts": ["In HSE06 the program warned of a possible lower state, with a gap or unpaired spins, though true metals can get that warning too. None was searched for.", "Its lattice has imaginary harmonic phonons at 295 K in r²SCAN, of up to 7.2i meV. Whether the real crystal keeps this structure wasn't calculated. In r²SCAN the program warned that its phonons hadn't converged with their meshes.", "The mean Hall coefficient's sign depends on the scattering: r²SCAN's for equal paths is the opposite of that for equal times, and so may be wrong.", "In r²SCAN its bands' parts of the mean Hall coefficient for equal paths nearly cancel, so unequal scattering could change even its sign.", "In LAK and HSE06 the Hall tensor's terms change sharply with energy, which our row of energies may not resolve, so at 295 K it may be 10% off or more."]}, "run_times": ["r²SCAN relaxation of the crystal, with a search for lower electronic states, in our DFT code (6 atoms): 48 s on 32 vCPUs (Intel Xeon).", "r²SCAN Fermi sheets at 295 K, with their orbits in a magnetic field, in our DFT code, in which at least one calculation stopped for want of memory: 138 s on 16 vCPUs (Intel Xeon).", "r²SCAN Fermi sheets at 295 K, with their orbits in a magnetic field, in our DFT code (6 atoms): 46 s on 16 vCPUs (Intel Xeon).", "r²SCAN Fermi sheets at 0 K, with their orbits in a magnetic field, in our DFT code, 2 runs (6 atoms): 8 to 27 s each on 16 vCPUs (AMD EPYC 9755, AMD EPYC 9R45).", "PBEsol Fermi sheets at 295 K, with their orbits in a magnetic field, in our DFT code, in which at least one calculation stopped for want of memory: 91 s on 16 vCPUs (Intel Xeon).", "PBEsol Fermi sheets at 295 K, with their orbits in a magnetic field, in our DFT code (6 atoms): 47 s on 16 vCPUs (AMD EPYC 9755).", "LAK Fermi sheets at 295 K, with their orbits in a magnetic field, in our DFT code, in which at least one calculation stopped for want of memory: 160 s on 16 vCPUs (Intel Xeon).", "LAK Fermi sheets at 295 K, with their orbits in a magnetic field, in our DFT code (6 atoms): 74 s on 16 vCPUs (Intel Xeon).", "HSE06 Fermi sheets at 295 K, with their orbits in a magnetic field, in our DFT code, in which at least one calculation stopped for want of memory: 138 s on 16 vCPUs (Intel Xeon).", "HSE06 Fermi sheets at 295 K, with their orbits in a magnetic field, in our DFT code (6 atoms): 80 s on 16 vCPUs (AMD EPYC 9755).", "r²SCAN with spin–orbit coupling Fermi sheets at 295 K, with their orbits in a magnetic field, in our DFT code, in which at least one calculation stopped for want of memory: 130 s on 16 vCPUs (AMD EPYC 9755).", "r²SCAN with spin–orbit coupling Fermi sheets at 295 K, with their orbits in a magnetic field, in our DFT code (6 atoms): 53 s on 16 vCPUs (Intel Xeon).", "r²SCAN phonons and their Hall coefficient, in our DFT code (6 atoms): 3,169 s on 32 vCPUs (Intel Xeon).", "r²SCAN Fermi sheets at 295 K, for the sum over their triangles, in our DFT code (6 atoms): 502 s on 16 vCPUs (Intel Xeon).", "PBEsol Fermi sheets at 295 K, for the sum over their triangles, in our DFT code (6 atoms): 186 s on 16 vCPUs (Intel Xeon).", "LAK Fermi sheets at 295 K, for the sum over their triangles, in our DFT code, in which at least one calculation stopped for want of memory, 2 runs: 55 to 60 s each on 16 vCPUs (AMD EPYC, Intel Xeon).", "LAK Fermi sheets at 295 K, for the sum over their triangles, in our DFT code, 2 runs (6 atoms): 81 to 88 s each on 32 vCPUs (AMD EPYC, Intel Xeon).", "HSE06 Fermi sheets at 295 K, for the sum over their triangles, in our DFT code, in which at least one calculation stopped for want of memory, 2 runs: 101 to 129 s each on 16 vCPUs (AMD EPYC, Intel Xeon).", "HSE06 Fermi sheets at 295 K, for the sum over their triangles, in our DFT code, 2 runs (6 atoms): 82 to 189 s each on 32 vCPUs (AMD EPYC, Intel Xeon).", "r²SCAN with spin–orbit coupling Fermi sheets at 295 K, for the sum over their triangles, in our DFT code, in which at least one calculation stopped for want of memory, 2 runs: 40 to 89 s each on 16 vCPUs (AMD EPYC, Intel Xeon).", "r²SCAN with spin–orbit coupling Fermi sheets at 295 K, for the sum over their triangles, in our DFT code, 2 runs (6 atoms): 106 to 109 s each on 32 vCPUs (AMD EPYC, Intel Xeon)."]}